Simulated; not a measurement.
{"material": "amorphous SiO₂/largely crystalline HfO₂ with an oxide layer of 75% Al and 25% Sc", "family": "dipole layers between amorphous silica and largely crystalline hafnia", "design": {"dopant": "Sc", "codopant": "Al", "share": 75}, "added_cations_1e14_per_cm2": {"Al": 5.44, "Sc": 1.81}, "method": "Learned potentials made this structure. NEP89 quenched the two films, and PET-MAD relaxed them, and then, with every mass set to 25 u, melted the middle of the stack at 5000 K, held it at 3200 K for 4.5 ps, cooled it to 1400 K in 9 ps and then to 100 K, and relaxed it. r²SCAN at 500 eV (PAW, Γ point, dipole correction) then relaxed it for up to 12 steps, towards 0.12 eV/Å. Atoms tagged 0 stayed where the potentials put them, and those tagged 2 moved as one body. The undoped stacks' and crystalline oxides' values were calculated beforehand in the DFT code, with the same PAW files. A threshold shift is the vacuum step of a blank, which is the same stack with a layer of HfO₂, less this stack's.", "check_against_measurements": "This method missed its check: for six elements, differences between mean shifts were 0.32 V off, where 0.25 was allowed and predicting no change gives 0.44. That supports a large change's direction, and not its size. The other quantities are unchecked. Measured with Al alone, in other stacks: +40 mV for each 10¹⁴/cm² (Suarez-Segovia et al., IEEE Electron Device Letters), and +0.12 V for 0.56 nm of its oxide (Zheng et al., IEEE Transactions on Electron Devices, 2022). Measured with Sc alone, in other stacks: −0.05 V for a whole film of its oxide, with fixed charge taken out (Adachi et al., ECS Transactions 11(4), 157, 2007).", "limits": "There is no silicon channel, gate metal or fixed charge, and the layer was put at the interface by hand. The potentials have no explicit long-range electrostatics. PET-MAD's energies favour large dipoles more than r²SCAN's do, so it probably exaggerates differences between layers. The slab's free faces can set its gap. The melt's height is fixed by an assumed volume for each oxide, which the added thickness mostly repeats.", "note": "This is one small glass. Its step scatters from glass to glass by 0.6 to 1.2 V, depending on the layer, so only the mean of many is a prediction. A state's shares are as the DFT code divides it among the atoms, and another division would give other shares.", "zero_of_the_shifts": "The blank only adds HfO₂ to HfO₂, which should shift nothing, yet its vacuum step lies 0.26 ± 0.05 V from that of the stack with no layer, for an unknown cause. So the zero of these shifts is unsure by about that much, and those from the blank were mostly more negative than the measured ones.", "threshold_shift_of_all_cells_V": {"mean": 0.098, "standard_error": 0.076, "cells": 128, "mean_from_the_stack_with_no_layer": 0.363}, "r2SCAN": {"vacuum_step_hafnia_less_silica_eV": -1.136, "slab_gap_eV": 3.583, "highest_filled_state_shares": {"O": 0.95, "Si": 0.04, "Hf": 0.0, "Al": 0.0, "Sc": 0.01}, "lowest_empty_state_shares": {"O": 0.41, "Si": 0.0, "Hf": 0.27, "Al": 0.02, "Sc": 0.29}, "threshold_shift_V": -0.722, "largest_force_left_eV_per_angstrom": 0.084, "dopants": {"Al": {"effective_coordination_number": 4.24, "oxygen_bond_angstrom": 1.79, "share_of_its_oxygens_on_Si": 0.24, "share_of_its_oxygens_on_Hf": 0.76}, "Sc": {"effective_coordination_number": 3.83, "oxygen_bond_angstrom": 2.01, "share_of_its_oxygens_on_Si": 0.25, "share_of_its_oxygens_on_Hf": 0.75}}, "Si_O_Si_bridges": 42, "oxygens_on_one_Si": 12, "O_O_bonds": 0}, "structure_from_the_learned_potentials": {"cell_angstrom": [10.5, 10.5, 29.0], "elements": "O O Si O Si O O O O O Si Si O O O O O O O Si O O Si O O O O O Si O O O O Si O Si O Si O O Si O O O Si O O O Si O Si Si Si Si Si O O O O O O O O O Si Si Si Si O Si O Si Hf O O O Hf Hf O O O O O O Hf Hf O O O O O O O O O O O O O O O Hf Hf O O Hf Hf O O Hf Hf O O O Hf O O Hf Hf Hf O Hf O O O O O Hf O O Hf Hf O Hf O O O O Hf Hf O O Hf Hf O O Al O O Sc O O Al Al O Al Sc O O O O Al O Al", "tags": "00010011011110000011101100110101000001010110010010111111110011111000000011221221212122212111122122222211211112222122112211212112221121111212111211111111111111111111", "positions_angstrom": [[3.497, 2.172, 6.419], [4.709, 10.22, 8.746], [0.591, 2.062, 8.781], [7.498, 2.623, 9.509], [2.102, 1.363, 6.429], [1.678, 7.81, 5.321], [0.802, 1.998, 10.386], [3.022, 3.217, 11.173], [9.574, 1.588, 8.437], [8.531, 0.471, 10.674], [7.013, 4.112, 9.896], [9.276, 5.795, 11.418], [5.604, 3.761, 10.97], [1.025, 2.388, 5.764], [9.637, 4.157, 6.512], [4.038, 8.484, 5.973], [7.383, 0.137, 8.388], [5.687, 0.768, 6.579], [4.612, 7.446, 11.142], [4.008, 4.441, 11.118], [10.439, 5.904, 10.218], [10.448, 8.305, 9.054], [4.517, 0.997, 9.725], [7.864, 4.895, 10.948], [1.365, 6.654, 7.702], [8.922, 6.267, 8.133], [8.489, 7.227, 10.613], [2.328, 7.728, 9.964], [2.509, 8.99, 6.079], [1.032, 1.051, 15.353], [2.26, 10.498, 5.554], [3.073, 0.8, 10.427], [4.19, 7.248, 8.35], [8.236, 1.189, 9.256], [9.948, 6.637, 5.786], [6.011, 10.142, 7.72], [7.526, 5.428, 6.092], [3.752, 6.984, 9.848], [5.747, 3.474, 6.494], [6.234, 9.219, 15.398], [4.978, 2.168, 7.033], [5.39, 6.99, 13.717], [9.95, 4.31, 12.0], [4.911, 2.234, 8.677], [9.001, 5.64, 6.641], [8.669, 9.015, 15.063], [5.216, 6.1, 6.454], [1.629, 1.094, 7.978], [8.341, 0.801, 12.233], [0.963, 3.523, 8.141], [4.214, 6.918, 12.644], [9.533, 7.017, 9.429], [5.904, 2.388, 12.032], [2.161, 1.863, 11.242], [7.49, 10.042, 14.64], [3.743, 5.347, 9.842], [3.905, 5.304, 12.445], [7.504, 2.282, 12.318], [6.573, 4.87, 8.547], [2.074, 9.091, 7.632], [7.444, 10.193, 13.012], [5.505, 1.182, 11.024], [1.908, 1.546, 12.805], [0.125, 0.166, 17.448], [1.694, 2.093, 14.312], [6.244, 4.941, 6.94], [4.938, 7.596, 6.982], [1.471, 7.997, 8.627], [6.199, 8.6, 7.254], [1.042, 6.544, 6.103], [1.518, 5.007, 5.819], [0.704, 3.779, 6.539], [7.597, 8.069, 16.787], [4.545, 8.584, 18.035], [6.308, 6.404, 21.864], [9.808, 3.88, 21.674], [9.729, 4.137, 19.561], [8.057, 5.288, 22.156], [8.053, 9.167, 23.61], [8.028, 10.308, 19.968], [6.307, 3.879, 21.672], [7.912, 4.899, 20.041], [2.807, 6.403, 21.865], [2.784, 0.068, 17.48], [4.556, 5.289, 22.156], [1.056, 0.041, 22.142], [8.06, 6.728, 23.676], [8.751, 2.921, 16.66], [9.806, 1.16, 21.856], [1.502, 3.469, 17.368], [9.419, 8.366, 17.898], [9.994, 2.319, 18.968], [4.706, 4.889, 19.976], [4.554, 9.168, 23.614], [4.557, 6.728, 23.679], [1.044, 4.972, 19.973], [6.304, 9.131, 21.66], [4.555, 3.914, 23.625], [9.807, 6.406, 21.854], [4.555, 1.472, 23.67], [9.807, 9.134, 21.658], [6.308, 7.878, 23.246], [2.864, 4.254, 19.394], [0.992, 8.562, 15.459], [2.807, 9.129, 21.66], [9.391, 3.271, 13.418], [7.977, 4.818, 16.226], [9.603, 5.232, 17.873], [5.121, 2.635, 13.36], [1.056, 5.288, 22.155], [9.807, 7.876, 23.241], [1.058, 3.915, 23.627], [1.056, 1.472, 23.672], [0.622, 3.335, 14.544], [2.807, 7.877, 23.247], [2.806, 1.155, 21.854], [5.012, 1.505, 16.14], [4.629, 10.053, 16.514], [9.807, 2.622, 23.254], [6.306, 2.621, 23.252], [4.622, 10.464, 20.045], [0.025, 2.134, 17.051], [8.055, 3.914, 23.628], [9.517, 6.642, 12.82], [2.805, 3.879, 21.671], [8.952, 6.718, 15.98], [3.134, 2.377, 19.208], [4.555, 0.039, 22.14], [1.052, 6.727, 23.676], [6.306, 1.156, 21.858], [6.873, 1.89, 16.997], [2.839, 0.49, 19.401], [8.056, 1.472, 23.674], [0.153, 6.895, 17.323], [3.124, 5.495, 17.755], [7.021, 7.79, 18.65], [1.054, 10.492, 20.048], [1.055, 9.167, 23.612], [2.326, 4.611, 15.964], [8.056, 0.042, 22.141], [3.163, 9.831, 15.15], [6.494, 6.363, 16.328], [6.293, 9.38, 19.466], [2.806, 2.621, 23.25], [1.007, 6.025, 15.645], [8.315, 4.571, 14.386], [4.837, 3.036, 15.061], [6.583, 2.898, 18.684], [4.247, 4.783, 15.277], [9.839, 9.879, 19.228], [1.738, 7.758, 18.125], [6.468, 10.433, 17.712], [2.632, 8.213, 14.776], [5.079, 6.327, 15.286], [2.991, 2.784, 14.968], [3.359, 7.312, 17.691], [9.925, 7.528, 14.385], [7.68, 0.967, 15.319], [6.356, 3.579, 15.943], [2.85, 7.586, 13.199], [3.676, 7.293, 15.906], [1.474, 10.112, 16.288], [9.644, 1.268, 13.012], [6.321, 4.09, 19.882]]}, "structure_after_r2SCAN": {"cell_angstrom": [10.5, 10.5, 29.0], "elements": "O O Si O Si O O O O O Si Si O O O O O O O Si O O Si O O O O O Si O O O O Si O Si O Si O O Si O O O Si O O O Si O Si Si Si Si Si O O O O O O O O O Si Si Si Si O Si O Si Hf O O O Hf Hf O O O O O O Hf Hf O O O O O O O O O O O O O O O Hf Hf O O Hf Hf O O Hf Hf O O O Hf O O Hf Hf Hf O Hf O O O O O Hf O O Hf Hf O Hf O O O O Hf Hf O O Hf Hf O O Al O O Sc O O Al Al O Al Sc O O O O Al O Al", "tags": "00010011011110000011101100110101000001010110010010111111110011111000000011221221212122212111122122222211211112222122112211212112221121111212111211111111111111111111", "positions_angstrom": [[3.497, 2.172, 6.419], [4.709, 10.22, 8.746], [0.591, 2.062, 8.781], [7.49, 2.613, 9.507], [2.102, 1.363, 6.429], [1.678, 7.81, 5.321], [0.818, 1.977, 10.384], [3.052, 3.152, 11.16], [9.574, 1.588, 8.437], [8.518, 0.444, 10.665], [7.011, 4.099, 9.891], [9.303, 5.726, 11.399], [5.618, 3.735, 10.982], [1.025, 2.388, 5.764], [9.637, 4.157, 6.512], [4.038, 8.484, 5.973], [7.383, 0.137, 8.388], [5.687, 0.768, 6.579], [4.584, 7.4, 11.166], [4.009, 4.397, 11.107], [10.455, 5.864, 10.192], [10.448, 8.305, 9.054], [4.52, 0.991, 9.72], [7.881, 4.851, 10.95], [1.365, 6.654, 7.702], [8.922, 6.267, 8.133], [8.518, 7.183, 10.632], [2.324, 7.701, 9.959], [2.509, 8.99, 6.079], [1.092, 0.9, 15.367], [2.26, 10.498, 5.554], [3.082, 0.752, 10.416], [4.19, 7.248, 8.35], [8.236, 1.189, 9.256], [9.948, 6.637, 5.786], [6.011, 10.142, 7.72], [7.526, 5.428, 6.092], [3.748, 6.956, 9.847], [5.747, 3.474, 6.494], [6.272, 9.061, 15.408], [4.978, 2.168, 7.033], [5.379, 6.888, 13.725], [9.984, 4.215, 11.949], [4.911, 2.234, 8.677], [9.001, 5.64, 6.641], [8.7, 8.818, 15.0], [5.216, 6.1, 6.454], [1.629, 1.094, 7.978], [8.339, 0.723, 12.234], [0.963, 3.523, 8.141], [4.194, 6.841, 12.659], [9.55, 7.0, 9.434], [5.926, 2.346, 12.026], [2.174, 1.806, 11.236], [7.526, 9.873, 14.636], [3.755, 5.315, 9.834], [3.891, 5.233, 12.443], [7.523, 2.215, 12.323], [6.573, 4.87, 8.547], [2.074, 9.091, 7.632], [7.438, 10.116, 13.016], [5.522, 1.157, 11.006], [1.947, 1.456, 12.797], [0.191, 0.002, 17.478], [1.749, 1.951, 14.327], [6.244, 4.941, 6.94], [4.938, 7.596, 6.982], [1.471, 7.997, 8.627], [6.199, 8.6, 7.254], [1.042, 6.544, 6.103], [1.518, 5.007, 5.819], [0.704, 3.779, 6.539], [7.643, 7.891, 16.788], [4.599, 8.366, 18.049], [6.344, 6.119, 21.914], [9.844, 3.596, 21.724], [9.77, 3.941, 19.611], [8.094, 5.003, 22.206], [8.09, 8.882, 23.66], [8.066, 10.06, 20.011], [6.344, 3.594, 21.722], [7.94, 4.652, 20.091], [2.844, 6.118, 21.915], [2.834, -0.127, 17.545], [4.593, 5.004, 22.206], [1.092, -0.244, 22.192], [8.097, 6.444, 23.726], [8.797, 2.746, 16.726], [9.843, 0.875, 21.906], [1.56, 3.286, 17.384], [9.463, 8.2, 17.907], [10.065, 2.134, 19.01], [4.748, 4.634, 20.036], [4.591, 8.883, 23.664], [4.594, 6.443, 23.729], [1.091, 4.732, 20.028], [6.341, 8.847, 21.71], [4.592, 3.63, 23.675], [9.844, 6.121, 21.904], [4.592, 1.188, 23.72], [9.844, 8.85, 21.708], [6.344, 7.593, 23.296], [2.907, 4.022, 19.438], [1.02, 8.381, 15.562], [2.844, 8.844, 21.71], [9.478, 3.172, 13.383], [8.034, 4.64, 16.256], [9.663, 5.054, 17.914], [5.154, 2.541, 13.365], [1.092, 5.004, 22.205], [9.844, 7.591, 23.291], [1.094, 3.63, 23.677], [1.093, 1.187, 23.723], [0.695, 3.205, 14.515], [2.844, 7.593, 23.297], [2.843, 0.87, 21.904], [5.065, 1.323, 16.148], [4.669, 9.874, 16.568], [9.844, 2.337, 23.304], [6.343, 2.336, 23.302], [4.654, 10.2, 20.088], [0.077, 1.963, 17.095], [8.092, 3.629, 23.678], [9.559, 6.517, 12.821], [2.842, 3.594, 21.721], [9.009, 6.544, 15.996], [3.156, 2.146, 19.263], [4.592, -0.246, 22.19], [1.089, 6.442, 23.726], [6.343, 0.871, 21.908], [6.921, 1.701, 17.022], [2.874, 0.26, 19.476], [8.093, 1.188, 23.724], [0.204, 6.729, 17.35], [3.241, 5.261, 17.798], [7.067, 7.582, 18.633], [1.091, 10.241, 20.096], [1.092, 8.882, 23.662], [2.406, 4.443, 16.004], [8.093, -0.243, 22.191], [3.19, 9.632, 15.219], [6.549, 6.19, 16.294], [6.336, 9.15, 19.5], [2.843, 2.336, 23.3], [1.074, 5.837, 15.676], [8.402, 4.401, 14.422], [4.891, 2.869, 15.085], [6.613, 2.662, 18.73], [4.318, 4.61, 15.268], [9.878, 9.695, 19.25], [1.803, 7.488, 18.197], [6.501, 10.242, 17.756], [2.647, 8.016, 14.851], [5.122, 6.164, 15.275], [3.049, 2.603, 15.012], [3.428, 7.078, 17.735], [9.986, 7.353, 14.413], [7.771, 0.759, 15.381], [6.418, 3.394, 15.966], [2.827, 7.478, 13.24], [3.7, 7.074, 15.939], [1.54, 9.966, 16.318], [9.661, 1.16, 12.998], [6.355, 3.836, 19.938]]}, "run_times": ["melt and quench of 2 cells with the learned potential PET-MAD, 64 runs (164 atoms): 2,439 to 7,395 s each on 4 vCPUs (AMD EPYC, Intel Xeon).", "r²SCAN relaxation, 128 runs (164 atoms): 96 to 941 s each on 16 vCPUs (AMD EPYC, Intel Xeon).", "HSE06 single point, 4 runs (164 atoms): 360 to 808 s each on 16 vCPUs (AMD EPYC, Intel Xeon)."]}